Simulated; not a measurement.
{"molecule": "YCl3(C2H4)", "what": "How trichloro(ethylene)yttrium ionises, takes up an electron and breaks into ions, in the gas", "formula": "C2H4Cl3Y", "ligands": {"C2H4": "ethylene"}, "about": "Each species is calculated as one molecule in vacuum, in its lowest form found. Molecules are chosen to fill series, and some have never been made.", "series": ["The ions of MCl3(C2H4), in the gas", "The ions of YCl3L (L neutral), in the gas", "Ions by the loss of Cl from MCl3(C2H4), in the gas", "Ions by the loss of Cl from YCl3L (L neutral), in the gas", "Ions by the loss of C2H4 from MCl3(C2H4), in the gas", "Ions by the loss of L from YCl3L (L neutral), in the gas"], "method": {"program": "PySCF 2.15.1, with density fitting. Our own code converges most of its orbitals, by direct minimisation, moves the atoms, and does some of its sums in a faster order.", "structures": "Relaxed in ωB97X-D3(BJ) and def2-TZVP (def2-SVP on C and H past 12 atoms), with core potentials beyond Kr, and with diffuse s and p functions for an anion. Differences of its forces gave the harmonic vibrations. Hirshfeld's charges and spins rest on spherical, spin-restricted Hartree–Fock atoms in their ground configurations, with fractional fillings.", "search": "A neutral's shapes, conformers and spins were searched with the learned potential OrbMol-v2, and then with DFT. Each ion was relaxed in its likely spins, first in def2-SVP, from the neutral's structure, from forms that the potential proposed and, with up to 8 atoms, from stretched and bent ones. It's the lowest form that any start reached, even if its bonds changed. Other isomers weren't searched for, and may lie lower. For YCl3(C2H4)⁺, a low form with other bonds that the search had passed over was then tried in ωB97M-V. Whatever its spin, such a further form is given only if, with the shared terms, it's over 0.05 eV below the first in ωB97M-V, and below it in another functional too.", "energies": "Differences of single points on those structures, with all electrons and scalar relativity (X2C), in x2c-TZVPPall with diffuse s, p and d functions (on H, x2c-TZVPall with a diffuse s). Each electronic state is the lowest found in ωB97X-D3(BJ), and the other methods start from it. Open shells are unrestricted, and so is a singlet where that was found to lower it. The main method is ωB97M-V, whose VV10 term is added after convergence, and B2GP-PLYP is a double hybrid. Each species has the spin that is lowest in ωB97M-V, unless all three other functionals put another lower. PBE0, and r²SCAN more so, tend to spread a hole or an extra electron too widely, which makes such ions too stable. An anion counts only if it holds its electron, in ωB97M-V and at its own structure, since the energy of one that doesn't depends on the basis.", "CCSD(T)": "On BHandHLYP's determinant of the same state, in x2c-QZVPPall with diffuse s to f functions (on H, x2c-TZVPPall with diffuse s and p). The empty orbitals are cut to the natural ones with fillings over about 10⁻⁴, and MP2 adds the rest. The valence is correlated, with the outer core of groups 1 to 12 and the filled d shell of groups 13 and 14. It isn't extrapolated to a complete basis.", "shared_terms": "Every method's value includes the same spin–orbit shift, from two-component X2C with Boettger's screening, in a split-valence basis, with 30% exact and 70% non-collinear Slater exchange, whose spin part is scaled where a transition metal's spin would otherwise change. In tests that scaling itself lowered a state by up to 0.14 eV (2% of an ionisation energy), and which states had it isn't recorded. The shift can also miss much of a degenerate level's lowering, which matters most in small radicals of heavy metals. Adiabatic values and thresholds are for 0 K, with the same unscaled zero-point energies. Vertical ones have none. An affinity is positive where the anion lies below the neutral.", "neutrals_whose_search_was_refined_in_PBE0-D3(BJ)_in_dft": ["YCl3(C2H4)", "YCl3", "C2H4"]}, "checks_against_measurements": ["On 24 measured vertical ionisation energies of transition metals' compounds (d⁰ and d¹⁰ halides and oxides, metallocenes and two carbonyls), ωB97M-V is off by a mean of 0.22 eV (2.3%), which passes the limit of 5% that was set beforehand, as do its trends. It had no case like this one, so this counts as unchecked.", "On 23 measured adiabatic ionisation energies of transition metals' compounds (small oxides, carbonyls, Cp compounds and three monofluorides), ωB97M-V is off by a mean of 0.22 eV (2.9%), which passes the limit of 5% that was set beforehand, as do its trends. It had no case like this one, so this counts as unchecked.", "On 36 measured adiabatic electron affinities of transition metals' compounds (mostly oxides and carbonyls, with only two halides), ωB97M-V is off by a mean of 0.20 eV (9.8%), which passes the limit of 12% that was set beforehand, as do its trends. It had no case like this one, so this counts as unchecked.", "On 14 measured vertical detachment energies (two thirds of them of metal halides' closed-shell anions), ωB97M-V is off by a mean of 0.13 eV (2.7%), but that is too few to judge. It gave no value for 1 more. Its mean signed error is -2.0%, and its largest is 0.22 eV. Its differences between related molecules are 17% off, and 5 of the 5 that are clearly not zero have the right sign. The other methods' mean errors are PBE0-D3(BJ) 11.1% on 14, r²SCAN-D4 15.0% on 14, B2GP-PLYP-D3(BJ) 5.4% on 14, CCSD(T) 1.2% on 14.", "On 16 measured thresholds of dissociative ionisation (of halomethanes, three hydrides and three carbonyls), ωB97M-V is off by a mean of 0.25 eV (2.1%), which passes the limit of 3% that was set beforehand, as do its trends. It had no case like this one, so this counts as unchecked.", "Vertical affinities and the other thresholds have no check of their own."], "check_of_the_search": "120 of these molecules, of up to 25 atoms, were drawn at random and calculated again from other starts, with twice the search. Of 63 main-group ones, 59 kept their ionisation energies and adiabatic affinity within 0.05 eV (about 0.5% of an ionisation energy), and in 1 a value changed by over 0.2 eV or only one search found the ion. Of 57 with a transition metal, 54 kept their ionisation energies and adiabatic affinity within 0.05 eV (about 0.5% of an ionisation energy), and in none a value changed by over 0.2 eV or only one search found the ion.", "check_in_a_second_code": "Psi4 1.11 repeated ωB97M-V's single points for 56 small molecules drawn at random, from its own first guess and with no search for the electronic state. Of 99 adiabatic ionisation energies and affinities, 88 agree within 0.02 eV (about 0.2% of an ionisation energy, or 1% of an affinity), and 9 differ by over 0.1 eV. In 8 of those Psi4's total energies are the higher, as they would be if it stopped in a higher state. The median difference is 0.3 meV. ", "ionisation": {"vertical_ionisation_energy": {"eV": {"ωB97M-V": 11.15, "PBE0-D3(BJ)": 10.55, "r²SCAN-D4": 10.26, "B2GP-PLYP-D3(BJ)": 10.92, "CCSD(T)": 11.24}, "agreement": "They agree on its sign, and span 0.98 eV (9% of ωB97M-V's).", "of_which_eV": {"spin–orbit": -0.01}}, "adiabatic_ionisation_energy": {"the_ion_is": "rearranged", "eV": {"ωB97M-V": 10.02, "PBE0-D3(BJ)": 9.79, "r²SCAN-D4": 9.7, "B2GP-PLYP-D3(BJ)": 10.07, "CCSD(T)": 10.22}, "agreement": "They agree on its sign, and span 0.52 eV (5% of ωB97M-V's).", "of_which_eV": {"zero-point": -0.01, "spin–orbit": 0.0}}, "the_ion's_relaxation_from_the_neutral's_structure_in_ωB97M-V_eV": -1.14, "the_orbital_that_is_emptied_in_ωB97M-V": {"percent_on": {"Cl 3p": 100}, "rms_radius_Å": 2.6, "without_that_electron_it_is_a": "doublet"}, "notes": ["YCl3(C2H4)⁺ has 2 stretched or broken Y–C bonds (3.78 Å). Without the long bonds, its pieces are YCl3 (Hirshfeld charge +0.49) and C2H4 (Hirshfeld charge +0.51). They share the spin, and are closest at Cl and C (2.30 Å). DFT tends to favour such a sharing of the charge falsely.", "A spectrum is unlikely to show the adiabatic value, since that form is so unlike the neutral, and a barrier may lie between them.", "In the search's def2-SVP, the lowest form with the neutral's bonds is a doublet 0.1 eV higher, which may not be a minimum."]}, "attachment": {"vertical_electron_affinity": {"eV": {"ωB97M-V": 0.85, "PBE0-D3(BJ)": 1.03, "r²SCAN-D4": 1.08, "B2GP-PLYP-D3(BJ)": 0.83, "CCSD(T)": 0.77}, "agreement": "They agree on its sign, and span 0.31 eV (36% of ωB97M-V's).", "of_which_eV": {"spin–orbit": 0.0}}, "adiabatic_electron_affinity": {"eV": {"ωB97M-V": 1.82, "PBE0-D3(BJ)": 1.94, "r²SCAN-D4": 1.98, "B2GP-PLYP-D3(BJ)": 1.8, "CCSD(T)": 1.79}, "agreement": "They agree on its sign, and span 0.19 eV (10% of ωB97M-V's).", "of_which_eV": {"zero-point": 0.08, "spin–orbit": 0.0}}, "anion's_vertical_detachment_energy": {"eV": {"ωB97M-V": 2.74, "PBE0-D3(BJ)": 2.82, "r²SCAN-D4": 2.8, "B2GP-PLYP-D3(BJ)": 2.68, "CCSD(T)": 2.61}, "agreement": "They agree on its sign, and span 0.21 eV (8% of ωB97M-V's).", "of_which_eV": {"spin–orbit": 0.0}}, "the_ion's_relaxation_from_the_neutral's_structure_in_ωB97M-V_eV": -0.89, "the_extra_electron's_orbital_in_the_relaxed_anion_in_ωB97M-V": {"percent_on": {"C 2p": 71, "Y 4d": 12, "beyond the free atoms' filled and partly filled shells": 9}, "rms_radius_Å": 1.8, "without_that_electron_it_is_a": "singlet"}}, "breaking": {"a_threshold_is": "The least energy that an electron has to bring, for two parts at rest in their lowest forms. An ion can appear later than that, since no barrier or rate of breaking is calculated, and attachment happens only at the molecule's resonances, which aren't calculated either. A negative threshold means that the step gives out energy. To break a bond into neutrals or an ion pair, an electron usually has to excite the molecule first, which can take several eV more than the energy given. Only the breaks that are listed were calculated, and another, such as one within a ligand or the loss of H2 or HX, may need less.", "breaks": [{"parts": [{"species": "YCl2(C2H4)", "name": "dichloro(ethylene)yttrium", "spins": {"YCl2(C2H4)": "doublet", "YCl2(C2H4)⁺": "singlet", "YCl2(C2H4)⁻": "singlet"}, "in_ωB97M-V_eV": {"adiabatic ionisation energy": 6.56, "adiabatic electron affinity": 1.82}}, {"species": "Cl", "name": "chlorine atom", "spins": {"Cl": "doublet", "Cl⁺": "triplet", "Cl⁻": "singlet"}, "in_ωB97M-V_eV": {"adiabatic ionisation energy": 12.99, "adiabatic electron affinity": 3.59}}], "thresholds": [{"bond dissociation energy at 0 K": "YCl3(C2H4) → YCl2(C2H4) + Cl", "eV": {"ωB97M-V": 4.85, "PBE0-D3(BJ)": 4.63, "r²SCAN-D4": 4.67, "B2GP-PLYP-D3(BJ)": 4.87, "CCSD(T)": 4.91}, "agreement": "They agree on its sign, and span 0.28 eV (6% of ωB97M-V's).", "of_which_eV": {"zero-point": -0.08, "spin–orbit": -0.04}}, {"dissociative ionisation": "e⁻ + YCl3(C2H4) → YCl2(C2H4)⁺ + Cl + 2 e⁻", "eV": {"ωB97M-V": 11.41, "PBE0-D3(BJ)": 11.31, "r²SCAN-D4": 11.36, "B2GP-PLYP-D3(BJ)": 11.42, "CCSD(T)": 11.44}, "agreement": "They agree on its sign, and span 0.13 eV (1% of ωB97M-V's).", "of_which_eV": {"zero-point": -0.03, "spin–orbit": -0.04}, "dissociation_energy_of_YCl3(C2H4)⁺_into_these_in_ωB97M-V_eV": 1.39}, {"dissociative ionisation": "e⁻ + YCl3(C2H4) → YCl2(C2H4) + Cl⁺ + 2 e⁻", "eV": {"ωB97M-V": 17.83, "PBE0-D3(BJ)": 17.6, "r²SCAN-D4": 17.69, "B2GP-PLYP-D3(BJ)": 17.75, "CCSD(T)": 17.81}, "agreement": "They agree on its sign, and span 0.23 eV (1% of ωB97M-V's).", "of_which_eV": {"zero-point": -0.08, "spin–orbit": -0.01}, "dissociation_energy_of_YCl3(C2H4)⁺_into_these_in_ωB97M-V_eV": 7.82}, {"dissociative attachment": "e⁻ + YCl3(C2H4) → YCl2(C2H4)⁻ + Cl", "eV": {"ωB97M-V": 3.02, "PBE0-D3(BJ)": 2.92, "r²SCAN-D4": 3.0, "B2GP-PLYP-D3(BJ)": 3.09, "CCSD(T)": 3.01}, "agreement": "They agree on its sign, and span 0.17 eV (6% of ωB97M-V's).", "of_which_eV": {"zero-point": -0.14, "spin–orbit": -0.04}, "dissociation_energy_of_YCl3(C2H4)⁻_into_these_in_ωB97M-V_eV": 4.85}, {"dissociative attachment": "e⁻ + YCl3(C2H4) → YCl2(C2H4) + Cl⁻", "eV": {"ωB97M-V": 1.26, "PBE0-D3(BJ)": 1.11, "r²SCAN-D4": 1.1, "B2GP-PLYP-D3(BJ)": 1.36, "CCSD(T)": 1.39}, "agreement": "They agree on its sign, and span 0.29 eV (23% of ωB97M-V's).", "of_which_eV": {"zero-point": -0.08, "spin–orbit": 0.0}, "dissociation_energy_of_YCl3(C2H4)⁻_into_these_in_ωB97M-V_eV": 3.09}, {"ion pair": "e⁻ + YCl3(C2H4) → YCl2(C2H4)⁺ + Cl⁻ + e⁻", "eV": {"ωB97M-V": 7.82, "PBE0-D3(BJ)": 7.79, "r²SCAN-D4": 7.79, "B2GP-PLYP-D3(BJ)": 7.91, "CCSD(T)": 7.92}, "agreement": "They agree on its sign, and span 0.13 eV (2% of ωB97M-V's).", "of_which_eV": {"zero-point": -0.03, "spin–orbit": 0.0}}]}, {"parts": [{"species": "YCl3", "name": "yttrium trichloride", "spins": {"YCl3": "singlet", "YCl3⁺": "doublet", "YCl3⁻": "doublet"}, "in_ωB97M-V_eV": {"adiabatic ionisation energy": 10.6, "adiabatic electron affinity": 1.45}}, {"species": "C2H4", "name": "ethylene", "spins": {"C2H4": "singlet", "C2H4⁺": "doublet"}, "in_ωB97M-V_eV": {"adiabatic ionisation energy": 10.23}, "notes": ["No form of C2H4⁻ was found that holds its electron and lies less than 1 eV above C2H4, in ωB97X-D3(BJ) and without zero-point energy."]}], "thresholds": [{"bond dissociation energy at 0 K": "YCl3(C2H4) → YCl3 + C2H4", "eV": {"ωB97M-V": 0.81, "PBE0-D3(BJ)": 0.8, "r²SCAN-D4": 0.81, "B2GP-PLYP-D3(BJ)": 0.86, "CCSD(T)": 0.81}, "agreement": "They agree on its sign, and span 0.06 eV (7% of ωB97M-V's).", "of_which_eV": {"zero-point": -0.05, "spin–orbit": 0.0}}, {"dissociative ionisation": "e⁻ + YCl3(C2H4) → YCl3⁺ + C2H4 + 2 e⁻", "eV": {"ωB97M-V": 11.41, "PBE0-D3(BJ)": 11.2, "r²SCAN-D4": 11.13, "B2GP-PLYP-D3(BJ)": 11.47, "CCSD(T)": 11.53}, "agreement": "They agree on its sign, and span 0.40 eV (4% of ωB97M-V's).", "of_which_eV": {"zero-point": -0.05, "spin–orbit": 0.0}, "dissociation_energy_of_YCl3(C2H4)⁺_into_these_in_ωB97M-V_eV": 1.4}, {"dissociative ionisation": "e⁻ + YCl3(C2H4) → YCl3 + C2H4⁺ + 2 e⁻", "eV": {"ωB97M-V": 11.04, "PBE0-D3(BJ)": 11.01, "r²SCAN-D4": 10.98, "B2GP-PLYP-D3(BJ)": 11.14, "CCSD(T)": 11.28}, "agreement": "They agree on its sign, and span 0.30 eV (3% of ωB97M-V's).", "of_which_eV": {"zero-point": -0.11, "spin–orbit": 0.0}, "dissociation_energy_of_YCl3(C2H4)⁺_into_these_in_ωB97M-V_eV": 1.03}, {"dissociative attachment": "e⁻ + YCl3(C2H4) → YCl3⁻ + C2H4", "eV": {"ωB97M-V": -0.64, "PBE0-D3(BJ)": -0.74, "r²SCAN-D4": -0.78, "B2GP-PLYP-D3(BJ)": -0.66, "CCSD(T)": -0.74}, "agreement": "They agree on its sign, and span 0.14 eV (22% of ωB97M-V's).", "of_which_eV": {"zero-point": -0.06, "spin–orbit": 0.0}, "dissociation_energy_of_YCl3(C2H4)⁻_into_these_in_ωB97M-V_eV": 1.18}, {"ion pair": "e⁻ + YCl3(C2H4) → YCl3⁻ + C2H4⁺ + e⁻", "eV": {"ωB97M-V": 9.59, "PBE0-D3(BJ)": 9.47, "r²SCAN-D4": 9.39, "B2GP-PLYP-D3(BJ)": 9.62, "CCSD(T)": 9.73}, "agreement": "They agree on its sign, and span 0.34 eV (4% of ωB97M-V's).", "of_which_eV": {"zero-point": -0.13, "spin–orbit": 0.0}}]}], "notes": ["In ωB97M-V the lowest dissociative ionisation here is e⁻ + YCl3(C2H4) → YCl3 + C2H4⁺ + 2 e⁻, at 11.04 eV. It's the lowest in the other methods too.", "In ωB97M-V the lowest dissociative attachment here is e⁻ + YCl3(C2H4) → YCl3⁻ + C2H4, at -0.64 eV. It's the lowest in the other methods too."]}, "structures": [{"species": "YCl3(C2H4)", "spin": "singlet", "in_ωB97X-D3(BJ)": {"parts": [{"part": "Y", "count": 1, "Hirshfeld_charge_e": 0.67}, {"part": "Cl", "count": 3, "distances_Å": {"Y–Cl": 2.447}, "Hirshfeld_charge_e": -0.3}, {"part": "C2H4", "count": 1, "distances_Å": {"Y–C": [2.814, 2.819]}, "Hirshfeld_charge_e": 0.24}], "angles_degrees": {"C2H4–Y–Cl": [93, 98], "Cl–Y–Cl": [118, 119]}, "zero_point_energy_eV": 1.534, "atoms_Å": "Y 0.000 0.000 0.000; Cl -0.242 0.657 -2.345; Cl 0.005 -2.383 0.565; Cl 0.987 1.576 1.590; C -2.807 0.143 0.144; C -2.413 0.482 1.374; H -3.088 0.888 -0.593; H -2.877 -0.901 -0.156; H -2.357 1.518 1.693; H -2.152 -0.275 2.111"}}, {"species": "YCl3(C2H4)⁺", "spin": "doublet", "⟨S²⟩_in_ωB97M-V": 0.76, "starts_relaxed": {"by the learned potential": 24, "by DFT": 3}, "in_ωB97X-D3(BJ)": {"parts": [{"part": "Y", "count": 1, "Hirshfeld_charge_e": 0.96, "Hirshfeld_spin": 0.02}, {"part": "Cl", "count": 2, "distances_Å": {"Y–Cl": 2.386}, "Hirshfeld_charge_e": -0.22, "Hirshfeld_spin": 0.0}, {"part": "Cl", "count": 1, "distances_Å": {"Y–Cl": 2.555}, "Hirshfeld_charge_e": -0.04, "Hirshfeld_spin": 0.27}, {"part": "C2H4", "count": 1, "distances_Å": {"Y–C": [3.775, 3.779]}, "Hirshfeld_charge_e": 0.51, "Hirshfeld_spin": 0.71}], "angles_degrees": {"C2H4–Y–Cl": [43, 72, 83], "Cl–Y–Cl": [99, 104, 110]}, "zero_point_energy_eV": 1.525, "atoms_Å": "Y 0.000 0.000 0.000; Cl -1.741 -0.010 -1.632; Cl -0.685 -1.254 1.900; Cl -0.187 2.426 0.779; C -2.920 1.802 1.585; C -2.464 2.775 0.692; H -3.215 0.819 1.230; H -2.962 1.999 2.650; H -2.543 2.605 -0.376; H -2.350 3.801 1.025"}}, {"species": "YCl3(C2H4)⁻", "spin": "doublet", "⟨S²⟩_in_ωB97M-V": 0.75, "starts_relaxed": {"by the learned potential": 24, "by DFT": 2}, "in_ωB97X-D3(BJ)": {"parts": [{"part": "Y", "count": 1, "Hirshfeld_charge_e": 0.5, "Hirshfeld_spin": 0.24}, {"part": "Cl", "count": 2, "distances_Å": {"Y–Cl": 2.523}, "Hirshfeld_charge_e": -0.39, "Hirshfeld_spin": 0.01}, {"part": "Cl", "count": 1, "distances_Å": {"Y–Cl": 2.534}, "Hirshfeld_charge_e": -0.41, "Hirshfeld_spin": 0.02}, {"part": "C2H4", "count": 1, "distances_Å": {"Y–C": [2.494, 2.519]}, "Hirshfeld_charge_e": -0.31, "Hirshfeld_spin": 0.72}], "angles_degrees": {"C2H4–Y–Cl": [105, 108, 112], "Cl–Y–Cl": [107, 110, 116]}, "zero_point_energy_eV": 1.451, "atoms_Å": "Y 0.000 0.000 0.000; Cl 0.567 2.350 -0.721; Cl -1.831 0.064 1.751; Cl 1.907 -1.331 0.993; C -1.368 -1.113 -1.764; C -0.037 -1.138 -2.247; H -1.812 -1.996 -1.312; H -2.074 -0.368 -2.126; H 0.570 -2.034 -2.154; H 0.302 -0.401 -2.970"}}], "run_times": ["ωB97X-D3(BJ) relaxations of a neutral species, with its vibrations, and its single points in four functionals and with spin–orbit coupling, and its ions at that structure, its Hartree–Fock orbitals and its dipole in small fields, in PySCF, 2 runs (9 to 10 atoms): 686 to 915 s each on 8 vCPUs (AMD EPYC, Intel Xeon).", "CCSD(T) in a quadruple-zeta basis, in PySCF, 12 runs (9 to 10 atoms): 216 to 6,151 s each on 16 vCPUs (AMD EPYC, Intel Xeon).", "search over the ions' shapes, conformers and spins, with the learned potential OrbMol-v2, 4 runs (4 to 10 atoms): 22 to 47 s each on 4 vCPUs (AMD EPYC).", "ωB97X-D3(BJ) relaxations of a cation, with its vibrations, and its single points in four functionals and with spin–orbit coupling, in PySCF, 2 runs (9 to 10 atoms): 463 to 1,284 s each on 8 vCPUs (AMD EPYC, Intel Xeon).", "ωB97X-D3(BJ) relaxations of an anion, with its vibrations, and its single points in four functionals and with spin–orbit coupling, in PySCF, 2 runs (9 to 10 atoms): 426 to 1,023 s each on 8 vCPUs (Intel Xeon).", "ωB97X-D3(BJ) relaxations of a cation, with a single point in ωB97M-V, in PySCF (10 atoms): 173 s on 4 vCPUs (AMD EPYC).", "search over shapes, conformers and spins, with the learned potential OrbMol-v2 (9 atoms): 32 s on 4 vCPUs (AMD EPYC).", "ωB97X-D3(BJ) relaxations of a neutral species, with its vibrations, and its single points in four functionals and with spin–orbit coupling, and its ions at that structure, its Hartree–Fock orbitals and its dipole in small fields, in PySCF, 3 runs (1 to 6 atoms): 20 to 371 s each on 4 vCPUs (AMD EPYC).", "CCSD(T) in a quadruple-zeta basis, in PySCF, 5 runs (1 to 6 atoms): 6 to 25 s each on 4 vCPUs (AMD EPYC).", "ωB97X-D3(BJ) relaxations of a cation, with its vibrations, and its single points in four functionals and with spin–orbit coupling, in PySCF, 3 runs (1 to 6 atoms): 14 to 342 s each on 4 vCPUs (AMD EPYC).", "ωB97X-D3(BJ) relaxations of an anion, with its vibrations, and its single points in four functionals and with spin–orbit coupling, in PySCF, 2 runs (1 to 4 atoms): 13 to 439 s each on 4 vCPUs (AMD EPYC).", "CCSD(T) in a quadruple-zeta basis, in PySCF, 6 runs (4 atoms): 143 to 874 s each on 8 vCPUs (AMD EPYC).", "ωB97X-D3(BJ) relaxations of an anion, in PySCF (6 atoms): 246 s on 4 vCPUs (Intel Xeon)."]}